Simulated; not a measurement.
{"formula": "Rh3ZnIn2", "space_group": "P4/mmm", "property": "Bader charges", "method": {"name": "r²SCAN, with Bader's analysis of the density", "program": "our DFT code", "known_error": "In our tests on over 100 crystals, our DFT code's and VASP's mean charges of an element differed by 0.01 e in the median, and by about 0.3 e at most, in perchlorates, where our DFT code's match a calculation with all the electrons."}, "notes": ["Sites are numbered by element in the order of the structure's list, and are given only where an element's atoms differ by 0.05 e or more.", "A Bader charge is not an oxidation state: in a salt it's usually smaller, and in an alloy it also counts how the atoms share the space.", "Our own script averages the atoms' charges, and gives any maximum of the density on a bond between two like atoms of a non-metal or metalloid to those atoms.", "Electrons between the atoms, as in an electride, count as an atom's unless the density has a maximum there."], "structure": {"cell": {"a": 3.139, "c": 9.356}, "sites": [["Rh", "1a", 0, 0, 0], ["Rh", "2g", 0, 0, 0.3466], ["Zn", "1d", 0.5, 0.5, 0.5], ["In", "2h", 0.5, 0.5, 0.1767]], "relaxed_in": "r²SCAN", "starting_structure": "a calculated one from the Alexandria database"}, "values": {"mean_charges_e": {"Rh": -0.62, "Zn": 0.45, "In": 0.71}, "charges_of_unlike_sites_e": {"Rh1": -0.68, "Rh2": -0.59}, "mean_basin_volumes_Å3": {"Rh": 17.4, "Zn": 11.1, "In": 14.4}}, "ground_state": {"method": "r²SCAN", "program": "our DFT code", "energy_above_hull_meV_per_atom": 0, "magnetic_order": "none"}, "run_times": {"this_property": ["Our DFT code, r²SCAN single point with Bader charges (6 atoms, 968 k-points): 16 s on 4 vCPUs (AMD EPYC)."]}}